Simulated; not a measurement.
{"formula": "Ba9In4", "space_group": "I4/m", "property": "electron–phonon coupling and superconductivity", "method": {"name": "An attempt at harmonic phonons and their coupling to the electrons by linear response in r²SCAN, without spin–orbit coupling, and then at the isotropic Eliashberg equations, with an assumed μ* of 0.13, the conventional value (arXiv:cond-mat/9604124), which we take at the phonons' root mean square energy", "program": "dft", "known_error": "In our tests on 39 superconductors it gave 0.3 to 5.5 times the measured transition temperature, and typically 1.3 times, on 20 its λ was typically 1.5 times the value inferred from experiment, and a few metals that hardly superconduct, or don't, got transitions of up to 12 K."}, "caution": "Some of these results are doubtful; see the notes after them.", "structure": {"cell": {"a": 14.111, "c": 6}, "sites": [["Ba", "2a", 0, 0, 0], ["Ba", "8h", 0.1158, 0.3704, 0], ["Ba", "8h", 0.3122, 0.6099, 0], ["In", "8h", 0.099, 0.7612, 0]], "relaxed_in": "r²SCAN", "starting_structure": "a calculated one from the Materials Project"}, "values": {"electron_phonon_coupling_lambda": null, "superconducting_temperature_K": null}, "ground_state": {"method": "r²SCAN", "program": "dft", "energy_above_hull_meV_per_atom": 14, "magnetic_order": "ferromagnetic", "kind_of_order_is_decided_in_this_method": false}, "notes_on_the_results": {"notes": ["No value is given. The ground state has moments, which a run in PBEsol didn't keep, and this calculation is of the crystal without them.", "Its Fermi surface has features that are too fine for the mesh. There were 3 runs, in which the phonons' mesh, the k-points and the Fermi surface's mesh stood for supercells of the following widths. At 13, 27 and 80 Å, the Fermi surface wasn't well resolved, and λ was 0.69. At 13, 27 and 107 Å, the Fermi surface wasn't well resolved, and λ was 0.68. At 13, 27 and 161 Å, the same happened. No larger mesh was tried, by our limits on a calculation's memory and time. The run's numbers follow all the same. They may be far off.", "The DFT code relaxed the crystal again in r²SCAN, where its volume is 0.4% smaller. Linear response gave its harmonic phonons and their coupling to the electrons, on a mesh that stands for a supercell 13 Å wide. The electrons' smearing of 0.4 eV, with which the phonons were calculated, can hide a weak charge-density wave. For the sums over the Fermi surface, the phonons and their coupling were interpolated onto a much denser mesh.", "Coupling: λ = 0.68, with 1.60 states per eV per atom at r²SCAN's Fermi level. The density of states is averaged over much less than 0.1 eV, and a mean over that range differs from it. The phonons that couple have a logarithmic mean of 5.8 meV and a root mean square of 7.0 meV, so λ⟨ω²⟩ = 34 meV². That product goes inversely as the mass of the atoms that move, so it weighs light atoms most, and compares the strength of scattering only between crystals of like masses. The highest phonon is 11.7 meV.", "Phonons under 6.1 meV give half of λ. By wavevector, the 46% of the zone that couples most strongly gives half. The three lowest of the 39 branches give 18%. By the atoms that move, Ba gives 0.50 and In gives 0.19.", "Transition: the isotropic Eliashberg equations give 1.5 K with an assumed repulsion of μ* = 0.13 at the phonons' root mean square energy, 2.1 K with 0.10 and 1.0 K with 0.16. McMillan's formula gives 1.7 K, and Allen and Dynes's 1.7 K.", "The anisotropic equations, which let the gap vary over the Fermi surface as it can in a clean crystal, and follow the density of states away from the Fermi level, give 1.6 K. At a quarter of that temperature, the middle 90% of the states at the Fermi level have gaps of 0.22 to 0.28 meV, a spread of 24% of their mean.", "The coupling makes the electrons 1 + λ = 1.68 times as heavy, and with that their heat capacity over the temperature is γ = 82.73 mJ/(mol K²) per formula unit. The bands alone give a plasma energy of E = 1.6 eV and a Fermi speed of v = 0.16 × 10⁶ m/s, in the mean over directions. Without defects, the London penetration depth is then ħc√(1 + λ)/E = 163 nm. Mitrović's fit gives a superconducting gap of Δ = 0.234 meV for the isotropic transition, and so a coherence length of ħv/(πΔ(1 + λ)) = 87.3 nm.", "With an eighth of the points on the mesh for the Fermi surface, λ comes out within 1%, and the transition within 0.1 K. The density of states on the mesh for the Fermi surface is 16% below the converged one, so λ is probably about as much too low. The figure that is given for the states at the Fermi level is the converged one, and not the mesh's. These numbers are from the run at 13, 27 and 161 Å. The phonons were calculated directly at none of the wavevectors that would double the primitive cell, so an instability there could be missed.", "The Fermi level lies on a narrow peak, where the density of states is 32% above its mean over about 0.2 eV either way. The smeared phonons don't feel that peak, and scattering would wash it out, so λ may be too high.", "The remaining notes are on the crystal's structure and ground state.", "The magnetic order is undecided, since a rougher run with opposed spins, which are slight within the atomic spheres, ended near or below parallel spins and wasn't followed up. DFT often gives a metal weak moments that the real one lacks, so this one's may not be real."]}, "run_times": {"this_property": ["r²SCAN single point (13 atoms, 24 k-points): 20 s on 4 vCPUs (Intel Xeon).", "r²SCAN relaxation, 2 runs (13 atoms): 12 s (81 k-points, 3 steps) and 12 s (160 k-points, 2 steps) on 16 vCPUs (AMD EPYC).", "r²SCAN DFPT electron–phonon coupling with its ground state, Boltzmann resistivity and Eliashberg equations, 3 runs (13 atoms, 24 k-points, 3-point q-mesh): from 3.8 h (5,184-point fine k- and q-mesh) to 4.2 h (648-point fine k- and q-mesh) on 60 vCPUs (Intel Xeon), summing to 12 h.", "Together these used 729 vCPU-hours."]}}